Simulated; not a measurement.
{"material": "amorphous Sn₅₂Zn₃₉Ga₉ oxide", "family": "amorphous oxide semiconductors", "design": {"base": "Sn", "second": "Ga", "second_percent": 9, "third": "Zn", "third_percent": 39, "fourth": null, "fourth_percent": 0}, "nominal_atomic_percent": {"Ga": 3.51, "O": 61.01, "Sn": 20.27, "Zn": 15.2}, "method": "One cell of this glass, which learned potentials quenched from the melt and DFT then relaxed. One cell's values scatter about the glass's. Springs kept the hot anions from pairing. So fast a quench leaves more disorder than a real glass has, and the composition may really crystallise or unmix. VASP then calculated the cells in r²SCAN+rVV10 at one k-point, without spin. A cell counts as relaxed if no force is over 0.15 eV/Å. A learned potential proposes how the ions follow a strain or a field, and directions in which it slides are pinned. That can leave one cell's modulus a fifth too high. The moduli are Voigt's averages, an upper bound. Neighbours are counted within 1.32 times the cation's usual distance to its three nearest anions, and their means are over the cations. The mean bond length averages each kind of bond's median. The formation energy is from the elements' crystals and molecules, whose runs had their own cutoff and k-meshes, with no correction. The electrons' responses are plain r²SCAN's. The spectrum is of independent electrons on a finer mesh, with the empty bands raised by HSE06's shift. Tauc's line is fitted where α is 30,000 to 200,000 per cm, and no gap is given where it ends well below the cells' lowest transitions. The index is at 633 nm, from ε∞ in a finite field, with that spectrum's dispersion.", "check_against_measurements": {"summary": "Against measurements on dense films and bulk glasses of oxides and oxynitrides, this method's mean error, and its root-mean-square error in a change, were: density 1% low and 5% (45 cases); Young's modulus 18% low and 21% (29 cases); index 1% high and 3% (34 cases); dielectric constant κ 3% low and 37% (76 cases); Tauc gap 13% low and 23% (31 cases, and 1 with no value). Over amorphous materials of all sorts, they were 1% high and 2% for 50 bond lengths, and 1% high and 13% for 53 coordination numbers. No formation energy or thermal conductivity was compared.", "properties": {"density": {"bar": "met", "least_change_taken_as_resolved": "12%"}, "Young's modulus": {"bar": "missed, with an error in a change of 21% (23% among films), against a bar of 11% and 64% for predicting no change", "least_change_taken_as_resolved": "26%"}, "refractive index": {"bar": "missed, with an error in a change of 4.1% among films, against a bar of 3.5% and 19% for predicting no change", "least_change_taken_as_resolved": "7%"}, "dielectric constant κ": {"bar": "missed, with an error in a change of 37% (45% among films), against a bar of 15% and 90% for predicting no change", "least_change_taken_as_resolved": "57%"}, "mean bond length": {"bar": "missed, with an error in a change of 2.7% among films, against a bar of 2% and 22% for predicting no change", "least_change_taken_as_resolved": "4%"}, "mean coordination number": {"bar": "missed, with an error in a change of 13% (15% among films), against a bar of 10% and 69% for predicting no change", "least_change_taken_as_resolved": "17%"}}}, "atoms_in_the_cell": {"Ga": 4, "O": 61, "Sn": 20, "Zn": 15}, "density_g_per_cm3": 6.077, "youngs_modulus_gpa": 109.86, "mean_coordination": 5.154, "mean_bond_length_angstrom": 2.022, "formation_energy_ev_per_atom": -1.724, "bulk_modulus_gpa": 103.771, "shear_modulus_gpa": 41.502, "failures": [], "structure_from_the_learned_potential": {"cubic_cell_side_angstrom": 10.8, "positions_angstrom": {"Ga": [[9.829, 8.776, 4.822], [8.709, 6.197, 3.224], [2.844, 5.351, 5.042], [8.616, 8.647, 9.514]], "O": [[8.775, 3.562, 8.495], [0.853, 1.448, 4.293], [3.384, 5.371, 6.847], [6.306, 0.28, 10.094], [7.489, 1.538, 4.632], [9.291, 7.025, 4.761], [8.038, 9.423, 8.029], [4.285, 6.02, 4.143], [5.85, 5.671, 7.769], [4.21, 2.449, 6.363], [10.036, 0.984, 7.637], [0.292, 2.42, 9.723], [9.649, 4.698, 0.177], [10.225, 5.028, 3.096], [3.275, 3.848, 9.047], [1.625, 5.504, 10.578], [6.888, 4.054, 1.646], [8.475, 9.892, 5.141], [5.317, 3.255, 3.583], [1.283, 7.165, 7.948], [1.398, 9.98, 8.786], [8.811, 5.976, 7.198], [4.236, 2.854, 0.772], [7.58, 4.779, 4.072], [5.621, 8.441, 8.74], [0.712, 0.024, 1.481], [6.512, 3.548, 6.479], [5.718, 10.447, 6.04], [8.531, 10.076, 2.268], [2.05, 3.745, 4.515], [9.707, 7.166, 9.497], [7.523, 8.701, 0.176], [2.584, 1.254, 10.085], [0.377, 4.819, 7.739], [1.61, 2.3, 7.195], [10.729, 8.612, 6.389], [1.714, 8.419, 0.381], [7.05, 5.752, 10.184], [9.883, 3.521, 5.635], [0.895, 3.439, 1.526], [4.826, 5.696, 1.071], [4.348, 0.383, 8.398], [9.97, 9.653, 10.373], [9.856, 7.2, 1.741], [1.998, 6.376, 2.206], [3.53, 6.7, 9.327], [2.896, 9.189, 3.549], [0.23, 9.066, 3.468], [3.597, 0.948, 3.948], [7.18, 1.071, 7.559], [6.506, 1.113, 2.251], [2.531, 10.706, 6.076], [9.377, 2.479, 2.594], [3.995, 0.232, 1.205], [1.329, 6.435, 5.118], [6.998, 6.765, 2.475], [4.614, 8.199, 0.752], [5.753, 2.944, 9.331], [5.574, 9.477, 3.617], [3.594, 8.27, 6.386], [8.596, 1.53, 10.717]], "Sn": [[0.081, 3.26, 3.857], [3.088, 6.872, 0.525], [5.669, 5.221, 3.007], [4.899, 3.905, 7.621], [2.51, 1.93, 5.45], [6.127, 10.24, 8.133], [7.238, 10.538, 3.762], [4.096, 9.799, 5.114], [8.777, 5.427, 9.2], [10.629, 6.561, 6.527], [4.549, 1.787, 2.428], [7.453, 2.869, 3.144], [10.254, 9.222, 1.553], [10.515, 2.893, 7.549], [2.13, 5.397, 8.544], [9.988, 2.719, 0.598], [4.626, 7.158, 7.682], [0.317, 5.561, 1.358], [4.599, 1.322, 10.157], [6.356, 7.197, 0.569]], "Zn": [[10.685, 0.409, 9.346], [8.694, 0.033, 6.793], [7.566, 0.024, 0.701], [1.741, 9.051, 7.027], [4.32, 9.399, 2.161], [1.685, 7.654, 3.645], [2.446, 0.751, 8.112], [5.772, 4.187, 0.044], [7.594, 2.106, 9.105], [2.139, 3.077, 10.626], [0.686, 8.231, 9.503], [2.129, 10.376, 0.169], [6.073, 1.729, 6.042], [1.504, 10.73, 3.272], [8.028, 4.559, 6.078]]}}, "structure_relaxed_by_dft": {"cubic_cell_side_angstrom": 10.8, "positions_angstrom": {"Ga": [[9.826, 8.775, 4.819], [8.709, 6.202, 3.215], [2.854, 5.353, 5.037], [8.613, 8.638, 9.507]], "O": [[8.771, 3.56, 8.483], [0.865, 1.444, 4.279], [3.388, 5.37, 6.848], [6.294, 0.281, 10.099], [7.487, 1.543, 4.636], [9.296, 7.017, 4.764], [8.017, 9.392, 8.011], [4.297, 6.033, 4.135], [5.85, 5.689, 7.808], [4.204, 2.459, 6.367], [10.028, 0.981, 7.641], [0.289, 2.418, 9.723], [9.659, 4.682, 0.167], [10.227, 5.028, 3.092], [3.284, 3.844, 9.043], [1.631, 5.478, 10.582], [6.9, 4.058, 1.639], [8.467, 9.887, 5.143], [5.312, 3.266, 3.571], [1.288, 7.159, 7.942], [1.4, 9.979, 8.796], [8.816, 5.983, 7.197], [4.242, 2.863, 0.777], [7.584, 4.779, 4.066], [5.588, 8.455, 8.771], [0.701, 0.033, 1.473], [6.51, 3.57, 6.468], [5.718, 10.428, 6.046], [8.532, 10.073, 2.274], [2.061, 3.744, 4.502], [9.724, 7.159, 9.495], [7.522, 8.705, 0.181], [2.581, 1.267, 10.086], [0.372, 4.816, 7.753], [1.599, 2.302, 7.185], [10.73, 8.614, 6.39], [1.706, 8.414, 0.392], [7.066, 5.755, 10.191], [9.901, 3.528, 5.626], [0.898, 3.427, 1.551], [4.82, 5.689, 1.068], [4.345, 0.398, 8.388], [9.956, 9.66, 10.369], [9.849, 7.197, 1.73], [1.999, 6.362, 2.212], [3.515, 6.705, 9.334], [2.893, 9.194, 3.548], [0.231, 9.058, 3.458], [3.63, 0.954, 3.971], [7.18, 1.063, 7.56], [6.499, 1.112, 2.255], [2.531, 10.706, 6.072], [9.376, 2.472, 2.602], [3.986, 0.235, 1.205], [1.327, 6.425, 5.115], [6.995, 6.778, 2.467], [4.603, 8.202, 0.75], [5.756, 2.948, 9.325], [5.579, 9.471, 3.615], [3.596, 8.263, 6.379], [8.582, 1.534, 10.731]], "Sn": [[0.093, 3.257, 3.843], [3.085, 6.866, 0.534], [5.681, 5.226, 3.0], [4.908, 3.916, 7.617], [2.513, 1.931, 5.447], [6.116, 10.241, 8.136], [7.236, 10.541, 3.765], [4.096, 9.797, 5.111], [8.783, 5.423, 9.196], [10.635, 6.559, 6.525], [4.547, 1.787, 2.428], [7.453, 2.872, 3.144], [10.249, 9.221, 1.547], [10.507, 2.892, 7.541], [2.128, 5.387, 8.546], [9.996, 2.703, 0.605], [4.616, 7.166, 7.695], [0.313, 5.561, 1.354], [4.594, 1.335, 10.152], [6.347, 7.204, 0.558]], "Zn": [[10.682, 0.41, 9.352], [8.69, 0.018, 6.8], [7.562, 0.013, 0.7], [1.739, 9.062, 7.026], [4.324, 9.402, 2.16], [1.683, 7.653, 3.644], [2.438, 0.762, 8.119], [5.784, 4.188, 0.034], [7.599, 2.1, 9.104], [2.145, 3.091, 10.64], [0.695, 8.23, 9.499], [2.136, 10.381, 0.176], [6.07, 1.738, 6.044], [1.495, 10.715, 3.269], [8.032, 4.566, 6.075]]}}, "run_times": ["melt and quench on the learned potential PET-MAD-S 1.6 (with VASP's single points, to correct its pressure), 6 runs (100 atoms): 2,016 to 4,281 s each on 16 vCPUs (AMD EPYC, Intel Xeon).", "r²SCAN+rVV10 relaxation in VASP, 6 runs (100 atoms): 556 to 2,138 s each on 16 vCPUs (AMD EPYC, Intel Xeon).", "r²SCAN response to a field in VASP, 4 runs (100 atoms): 1,637 to 3,871 s each on 16 vCPUs (AMD EPYC, Intel Xeon).", "r²SCAN+rVV10 force constants in VASP, 4 runs (100 atoms): 1,672 to 2,098 s each on 16 vCPUs (AMD EPYC, Intel Xeon).", "r²SCAN+rVV10 elastic constants in VASP, 6 runs (100 atoms): 2,303 to 4,582 s each on 16 vCPUs (AMD EPYC, Intel Xeon).", "HSE06 levels in VASP, 4 runs (100 atoms): 211 to 418 s each on 16 vCPUs (AMD EPYC, Intel Xeon).", "r²SCAN optical spectrum in VASP, 4 runs (100 atoms): 1,708 to 2,464 s each on 16 vCPUs (AMD EPYC)."]}